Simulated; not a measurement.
{"formula": "SrCoNi", "space_group": "Imma", "property": "magnetocrystalline anisotropy and orbital moments", "method": {"name": "r²SCAN with spin–orbit coupling, in the projected form, by second variation, summed by tetrahedra, without the spins' canting", "program": "dft", "known_error": "On 20 ferromagnetic metals in our tests, given their measured structures and orders, it had the measured easy direction for 16 and the anisotropy constant within a factor of two for 10, but another order can reverse its sign. r²SCAN has no unique form for spins that can tilt. On 60 random magnets with small cells, in the DFT code but with smearing, older PAW data and coarser k-meshes, the spin–orbit part in its multicollinear form, which we trust less, differed from the projected form's by a median of 21%, and had the other sign for 6."}, "notes": ["The anisotropy field is 2K/M, the magnetic hardness is √(K/μ₀M²), and the bound on the energy product is for a coercivity as large as that field.", "The anisotropy is for 0 K, and includes the dipolar energy. We haven't tested the orbital moments against measurements.", "The remaining notes are on the crystal's structure and ground state.", "r²SCAN puts the magnetic metals Cr, Fe and Co too low in energy beside many of their compounds, so one that has been made can seem unstable, most of all where that element is among its competing phases.", "r²SCAN can give a metal moments that are too large, or that the real one lacks, and can choose the wrong order."], "structure": {"cell": {"a": 5.008, "b": 5.472, "c": 7.602}, "sites": [["Sr", "4e", 0, 0.25, 0.6218], ["Ni", "4a", 0, 0, 0], ["Co", "4c", 0.25, 0.25, 0.25]], "relaxed_in": "r²SCAN", "starting_structure": "a guess, made by putting other elements into a known structure and scaling its cell"}, "values": {"anisotropy_constant_MJ_per_m3": 0.33, "anisotropy_energy_meV_per_magnetic_atom": 0.11, "easy_axis": "c", "direction_is_clear_of_the_k_point_error": true, "anisotropy_field_T": 2.2, "magnetic_hardness_parameter": 1.7, "bound_on_the_energy_product_kJ_per_m3": 29, "spin_magnetisation_T": 0.38, "orbital_moments_μB": {"spins along c": {"Sr": -0.001, "Ni": 0.02, "Co": 0.086}, "spins along a": {"Sr": -0.002, "Ni": 0.039, "Co": 0.095}}}, "ground_state": {"method": "r²SCAN", "program": "dft", "energy_above_hull_meV_per_atom": 296, "magnetic_order": "ferromagnetic"}, "notes_on_the_results": {"notes": ["Spin–orbit coupling is added to the collinear state by second variation. In r²SCAN the spin moments within atomic spheres are Sr −0.09, Ni 0.32, Co 1.81 μB. The magnetic atoms are taken to be those of Co.", "The easiest direction is c. Spins along a cost 0.107 meV per magnetic atom more, and along b, the hardest, 0.110. The barrier between the first two is K = 0.330 MJ/m³, to within about 0.013 from the k-points and how they are summed.", "In meV per magnetic atom, the energy along a less that along c is made of +0.136 from spin–orbit coupling in second variation with smearing, −0.007 from removing the smearing and −0.022 from the dipolar fields between the atoms (without a sample's shape). Half the change in each element's spin–orbit energy is Sr +0.000, Ni −0.016, Co +0.150. That splits what two elements cause together equally between them, and would add up to the first part if second order were exact.", "Orbital moments are means over a site's atoms, projected on orthogonalised (Löwdin) atomic orbitals, in second variation, and positive where parallel to the atom's spin.", "The dipolar part is summed over the spin density of the run without spin–orbit coupling. It leaves out each atom's field on itself, taking an atom to be all the points that lie nearest to it. With touching spheres as the atoms, it would be −0.021 meV per magnetic atom, in place of −0.022.", "In its projected form, r²SCAN sees the spin density only along the direction that is being tested, so a tilt of the spins away from that direction has no exchange field. Symmetry lets the spins cant when they lie along some of these directions. The projected form leaves out the energy of that canting, which can exceed the whole anisotropy, and reverse its sign.", "The finest k-mesh has 3,072 points. The directions' energies are summed on it by tetrahedra, which have no smearing but converge more slowly with the k-mesh. The density, the spin and orbital moments and the elements' shares have a Gaussian smearing of 0.1 eV. The PAW data and the cutoff, of 561 eV, are the defaults of the DFT code."]}, "run_times": {"this_property": ["r²SCAN single point (6 atoms, 384 k-points, spin-polarised): 45 s on 4 vCPUs (Intel Xeon).", "NumPy and SciPy, dipolar sum over the spin density: 5 s on 4 vCPUs (Intel Xeon).", "r²SCAN single point with force-theorem magnetic anisotropy, continued from the converged state (6 atoms, 384 k-points, 3,072-point k-mesh for the non-self-consistent bands, spin-polarised): 4.6 min on 4 vCPUs (Intel Xeon).", "Together these used 22 vCPU-minutes."]}}